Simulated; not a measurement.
{"formula": "Pd8GaAs2", "space_group": "Immm", "property": "electric field gradients and quadrupole couplings", "method": {"name": "r²SCAN", "program": "dft", "known_error": "In our tests on 74 crystals, 83 quadrupole couplings of various elements lay typically 10% from the measured ones, and within 25% four times in five, though small ones can be far off."}, "notes": ["The gradients are for atoms at rest. Vzz is the tensor's principal value of largest size. A coupling is the size of eQVzz/h, for the isotope's tabulated quadrupole moment Q (Stone, IAEA, INDC(NDS)-0833, 2021). A site's number counts its element's sites in the structure's order."], "caution": "Some of these results are doubtful; see the notes after them.", "values": {"sites": {"Pd1": {"Vzz_1e21_V_per_m2": null}, "Pd2": {"Vzz_1e21_V_per_m2": null}, "Pd3": {"Vzz_1e21_V_per_m2": null}, "Ga": {"Vzz_1e21_V_per_m2": 4.83, "asymmetry": 0.8, "isotope": "69Ga", "quadrupole_coupling_size_MHz": 20.0, "highest_NQR_line_MHz": 11.0}, "As": {"Vzz_1e21_V_per_m2": 2.76, "asymmetry": 0.07, "Vzz_axis": "along c", "isotope": "75As", "quadrupole_coupling_size_MHz": 20.8, "highest_NQR_line_MHz": 10.4}}}, "structure": {"cell": {"a": 3.953, "b": 7.195, "c": 11.831}, "sites": [["Pd", "4g", 0, 0.3088, 0], ["Pd", "4i", 0, 0, 0.1329], ["Pd", "8l", 0, 0.2206, 0.3339], ["Ga", "2b", 0, 0.5, 0.5], ["As", "4j", 0.5, 0, 0.3204]], "relaxed_in": "r²SCAN", "starting_structure": "a calculated one from the Alexandria database"}, "ground_state": {"method": "r²SCAN", "program": "dft", "energy_above_hull_meV_per_atom": 52, "magnetic_order": "none"}, "notes_on_the_results": {"notes": ["In 10²¹ V/m², Vzz comes out as −1.58 (asymmetry 0.17) at Pd1, −5.45 (asymmetry 0.77) at Pd2 and +3.27 (asymmetry 0.72) at Pd3. That isn't given as a value, since it's what is left of large parts that cancel, on which our codes have disagreed.", "By Löwdin's projections, As's p orbital along the axis of Vzz holds 1.14 electrons, and the two across it 1.17 each on average. These counts move charge from anions to cations, so they compare only between sites with like neighbours, and to about 0.03 electron. In our tests an imbalance of under 0.2 electron followed the gradient poorly.", "At Ga, a coarser mesh of k-points may change the gradient by up to a quarter, or by 0.04 × 10²¹ V/m² where it is small.", "Where the asymmetry is near 1, Vzz's sign and axis say little."]}, "run_times": {"this_property": ["r²SCAN single point with electric field gradients (11 atoms, 1,152 k-points): 32 s on 16 vCPUs (Intel Xeon).", "r²SCAN single point with electric field gradients (11 atoms, 540 k-points): 66 s on 4 vCPUs (Intel Xeon).", "r²SCAN single point (11 atoms, 540 k-points): 99 s on 4 vCPUs (Intel Xeon).", "Together these used 20 vCPU-minutes."]}}